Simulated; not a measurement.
{"material": "amorphous SiO₂/largely crystalline HfO₂ with an oxide layer of 50% Ge and 50% Y", "family": "dipole layers between amorphous silica and largely crystalline hafnia", "design": {"dopant": "Y", "codopant": "Ge", "share": 50}, "added_cations_1e14_per_cm2": {"Ge": 3.63, "Y": 3.63}, "method": "Learned potentials made this structure. NEP89 quenched the two films, and PET-MAD relaxed them, and then, with every mass set to 25 u, melted the middle of the stack at 5000 K, held it at 3200 K for 4.5 ps, cooled it to 1400 K in 9 ps and then to 100 K, and relaxed it. r²SCAN at 500 eV (PAW, Γ point, dipole correction) then relaxed it for up to 12 steps, towards 0.12 eV/Å. Atoms tagged 0 stayed where the potentials put them, and those tagged 2 moved as one body. The undoped stacks' and crystalline oxides' values were calculated beforehand in the DFT code, with the same PAW files. A threshold shift is the vacuum step of a blank, which is the same stack with a layer of HfO₂, less this stack's.", "check_against_measurements": "This method missed its check: for six elements, differences between mean shifts were 0.32 V off, where 0.25 was allowed and predicting no change gives 0.44. That supports a large change's direction, and not its size. The other quantities are unchecked. No measured shift was compared for Ge. Measured with Y alone, in other stacks: −0.14 V for 0.1 nm of its oxide, and −0.22 V for 0.7 nm (Zheng et al., IEEE Transactions on Electron Devices, 2022).", "limits": "There is no silicon channel, gate metal or fixed charge, and the layer was put at the interface by hand. The potentials have no explicit long-range electrostatics. PET-MAD's energies favour large dipoles more than r²SCAN's do, so it probably exaggerates differences between layers. The slab's free faces can set its gap. The melt's height is fixed by an assumed volume for each oxide, which the added thickness mostly repeats.", "note": "This is one small glass. Its step scatters from glass to glass by 0.6 to 1.2 V, depending on the layer, so only the mean of many is a prediction. A state's shares are as the DFT code divides it among the atoms, and another division would give other shares.", "zero_of_the_shifts": "The blank only adds HfO₂ to HfO₂, which should shift nothing, yet its vacuum step lies 0.26 ± 0.05 V from that of the stack with no layer, for an unknown cause. So the zero of these shifts is unsure by about that much, and those from the blank were mostly more negative than the measured ones. This layer's mean shift is negative from the blank and positive from the stack with no layer, so the calculation doesn't show which way it moves a threshold.", "threshold_shift_of_all_cells_V": {"mean": -0.162, "standard_error": 0.073, "cells": 127, "mean_from_the_stack_with_no_layer": 0.098}, "r2SCAN": {"vacuum_step_hafnia_less_silica_eV": -1.71, "slab_gap_eV": 4.361, "highest_filled_state_shares": {"O": 0.95, "Si": 0.02, "Hf": 0.0, "Y": 0.01, "Ge": 0.01}, "lowest_empty_state_shares": {"O": 0.41, "Si": 0.0, "Hf": 0.58, "Y": 0.01, "Ge": 0.01}, "threshold_shift_V": 0.608, "largest_force_left_eV_per_angstrom": 0.134, "dopants": {"Ge": {"effective_coordination_number": 4.2, "oxygen_bond_angstrom": 1.769, "share_of_its_oxygens_on_Si": 0.31, "share_of_its_oxygens_on_Hf": 0.5}, "Y": {"effective_coordination_number": 4.68, "oxygen_bond_angstrom": 2.232, "share_of_its_oxygens_on_Si": 0.21, "share_of_its_oxygens_on_Hf": 0.68}}, "Si_O_Si_bridges": 43, "oxygens_on_one_Si": 10, "O_O_bonds": 0}, "structure_from_the_learned_potentials": {"cell_angstrom": [10.5, 10.5, 29.0], "elements": "O Si O Si O O Si Si O Si O Si O O O O Si O O O O Si Si O O O Si O O O O O Si O O O O Si O O O O Si O O Si Si Si O O O Si O O Si O O O O O O Si Si O O O O O Si Si Si Si O O O O O Hf O Hf O Hf O O O O Hf O O O Hf O O O Hf Hf O O O O O Hf O O O Hf O O O O O Hf Hf Hf Hf Hf Hf O O Hf O O O O Hf Hf O Hf O O Hf O Hf O O O O Hf Hf Hf O O O O Y O O O O O O O Y Y O O O Ge O O Ge O O Ge Ge Y", "tags": "1100011110000011101010000110011010101000100101000000110010011111111111001212111211112212122112111112212212221221121221222122121222221111221212111111111111111111111111", "positions_angstrom": [[1.091, 7.192, 12.85], [6.194, 2.642, 10.989], [5.775, 4.204, 5.442], [0.482, 7.724, 6.086], [7.397, 4.171, 7.452], [2.869, 3.832, 9.904], [5.486, 10.33, 10.669], [3.098, 9.537, 14.018], [5.016, 3.7, 11.444], [7.151, 4.893, 6.006], [1.87, 5.605, 8.321], [2.647, 4.184, 8.331], [4.549, 8.046, 6.344], [10.038, 4.964, 7.317], [6.677, 2.803, 9.465], [6.024, 5.989, 11.06], [5.956, 6.956, 9.793], [0.224, 9.252, 5.541], [7.405, 7.75, 9.736], [6.677, 8.81, 7.456], [5.403, 1.29, 11.298], [1.114, 0.074, 5.994], [10.056, 5.0, 5.686], [2.691, 8.866, 8.247], [0.391, 0.531, 7.362], [0.141, 4.86, 12.454], [3.416, 4.067, 11.419], [0.072, 7.45, 7.661], [1.223, 1.496, 5.213], [10.31, 5.934, 9.877], [9.973, 1.466, 12.288], [8.544, 4.627, 5.182], [3.327, 8.723, 9.736], [0.797, 4.043, 5.206], [2.552, 3.021, 12.349], [3.434, 2.932, 5.497], [6.666, 10.259, 9.54], [5.918, 7.465, 6.975], [4.088, 4.281, 7.596], [10.306, 6.548, 5.204], [3.348, 8.174, 13.152], [8.363, 1.619, 7.547], [0.286, 5.98, 8.342], [9.668, 3.525, 10.479], [2.669, 10.062, 6.047], [7.019, 5.909, 12.381], [9.507, 0.617, 8.169], [7.537, 9.067, 8.802], [5.611, 6.534, 8.267], [2.092, 7.518, 6.034], [8.942, 9.605, 8.274], [4.738, 3.371, 6.4], [6.747, 4.738, 13.433], [9.526, 1.129, 9.73], [7.131, 2.637, 7.937], [1.788, 3.089, 7.459], [8.423, 5.702, 11.608], [5.706, 2.26, 7.17], [6.842, 6.506, 6.038], [6.931, 7.307, 13.204], [3.928, 10.163, 10.178], [9.201, 2.066, 11.04], [2.537, 7.187, 12.118], [4.646, 7.851, 10.003], [3.125, 5.654, 11.891], [5.946, 1.665, 15.548], [2.464, 9.313, 15.511], [2.269, 8.01, 10.733], [0.221, 6.035, 13.561], [9.747, 5.002, 11.078], [1.808, 2.898, 5.822], [3.081, 8.616, 6.681], [1.925, 7.951, 19.922], [2.049, 9.068, 23.814], [9.448, 2.637, 19.09], [5.549, 9.066, 23.81], [5.343, 4.043, 16.427], [0.323, 6.825, 19.472], [7.114, 5.741, 18.111], [3.8, 2.669, 23.377], [9.127, 0.301, 20.116], [3.686, 1.406, 19.714], [9.718, 9.144, 15.83], [5.608, 9.433, 16.328], [3.802, 4.138, 21.986], [7.301, 4.137, 21.995], [4.151, 2.377, 16.581], [2.058, 6.625, 23.759], [9.36, 6.464, 17.502], [0.299, 4.141, 21.998], [7.299, 2.664, 23.381], [3.828, 8.499, 18.185], [5.546, 0.47, 20.016], [9.049, 6.624, 23.766], [3.696, 7.089, 19.745], [0.405, 1.36, 19.673], [1.01, 7.826, 17.563], [3.579, 5.51, 18.334], [1.987, 5.423, 20.176], [2.053, 3.817, 23.806], [7.303, 1.412, 21.795], [5.672, 9.509, 18.326], [3.808, 6.666, 21.8], [0.292, 1.415, 21.8], [7.264, 8.374, 18.136], [5.552, 5.256, 22.283], [0.297, 9.387, 22.001], [7.302, 6.665, 21.804], [0.61, 0.204, 18.02], [3.798, 9.386, 21.994], [9.047, 3.816, 23.814], [7.556, 1.597, 19.632], [8.818, 4.499, 18.283], [3.801, 7.918, 23.387], [10.245, 7.246, 16.008], [0.299, 7.92, 23.394], [9.049, 5.257, 22.29], [5.558, 8.1, 19.922], [5.55, 1.373, 23.746], [7.299, 7.917, 23.391], [3.798, 1.412, 21.795], [7.089, 3.367, 18.868], [7.301, 9.384, 21.996], [5.551, 6.622, 23.76], [7.38, 7.058, 19.672], [0.298, 2.669, 23.384], [2.438, 3.411, 17.118], [5.55, 0.0, 22.277], [0.301, 6.667, 21.809], [9.047, 9.068, 23.818], [2.048, 0.004, 22.283], [5.547, 3.814, 23.807], [5.495, 4.622, 18.428], [9.264, 8.065, 19.716], [3.273, 2.208, 14.86], [9.033, 5.506, 20.095], [2.047, 1.377, 23.751], [9.048, 0.004, 22.284], [2.214, 9.44, 17.487], [2.052, 5.257, 22.284], [2.113, 0.223, 20.173], [9.045, 1.374, 23.758], [2.001, 2.746, 19.621], [5.523, 5.563, 20.2], [7.026, 3.602, 15.146], [5.951, 9.304, 11.819], [0.617, 2.046, 14.543], [4.51, 2.88, 18.685], [8.896, 3.8, 16.328], [8.987, 9.221, 12.296], [3.685, 0.623, 17.756], [0.956, 5.59, 14.986], [0.592, 3.686, 15.963], [9.979, 10.436, 13.733], [9.418, 6.699, 14.216], [4.487, 10.344, 13.99], [0.539, 4.817, 18.158], [2.179, 4.316, 18.713], [1.989, 0.095, 13.293], [7.671, 2.423, 11.685], [5.889, 10.483, 15.024], [7.361, 10.145, 14.111], [7.316, 0.461, 18.074], [2.107, 1.897, 13.613], [7.371, 8.923, 12.751], [9.081, 9.541, 18.011]]}, "structure_after_r2SCAN": {"cell_angstrom": [10.5, 10.5, 29.0], "elements": "O Si O Si O O Si Si O Si O Si O O O O Si O O O O Si Si O O O Si O O O O O Si O O O O Si O O O O Si O O Si Si Si O O O Si O O Si O O O O O O Si Si O O O O O Si Si Si Si O O O O O Hf O Hf O Hf O O O O Hf O O O Hf O O O Hf Hf O O O O O Hf O O O Hf O O O O O Hf Hf Hf Hf Hf Hf O O Hf O O O O Hf Hf O Hf O O Hf O Hf O O O O Hf Hf Hf O O O O Y O O O O O O O Y Y O O O Ge O O Ge O O Ge Ge Y", "tags": "1100011110000011101010000110011010101000100101000000110010011111111111001212111211112212122112111112212212221221121221222122121222221111221212111111111111111111111111", "positions_angstrom": [[1.203, 7.233, 12.849], [6.263, 2.628, 11.006], [5.775, 4.204, 5.442], [0.482, 7.724, 6.086], [7.397, 4.171, 7.452], [2.886, 3.821, 9.893], [5.568, 10.318, 10.682], [3.45, 9.454, 14.042], [5.08, 3.692, 11.388], [7.151, 4.893, 6.006], [1.87, 5.605, 8.321], [2.647, 4.184, 8.331], [4.549, 8.046, 6.344], [10.038, 4.964, 7.317], [6.723, 2.766, 9.474], [6.09, 5.976, 11.043], [5.97, 6.947, 9.789], [0.224, 9.252, 5.541], [7.416, 7.747, 9.727], [6.677, 8.81, 7.456], [5.515, 1.258, 11.366], [1.114, 0.074, 5.994], [10.056, 5.0, 5.686], [2.691, 8.866, 8.247], [0.391, 0.531, 7.362], [0.305, 4.835, 12.366], [3.486, 4.058, 11.385], [0.072, 7.45, 7.661], [1.223, 1.496, 5.213], [10.33, 5.942, 9.871], [10.014, 1.417, 12.284], [8.544, 4.627, 5.182], [3.361, 8.736, 9.73], [0.797, 4.043, 5.206], [2.685, 2.982, 12.324], [3.434, 2.932, 5.497], [6.697, 10.289, 9.507], [5.918, 7.465, 6.975], [4.088, 4.281, 7.596], [10.306, 6.548, 5.204], [3.554, 8.082, 13.15], [8.363, 1.619, 7.547], [0.286, 5.98, 8.342], [9.775, 3.479, 10.453], [2.669, 10.062, 6.047], [7.104, 5.872, 12.34], [9.507, 0.617, 8.169], [7.537, 9.067, 8.802], [5.611, 6.534, 8.267], [2.092, 7.518, 6.034], [8.942, 9.605, 8.274], [4.738, 3.371, 6.4], [6.817, 4.7, 13.372], [9.544, 1.102, 9.733], [7.131, 2.637, 7.937], [1.788, 3.089, 7.459], [8.5, 5.596, 11.588], [5.706, 2.26, 7.17], [6.842, 6.506, 6.038], [7.129, 7.28, 13.139], [4.016, 10.153, 10.18], [9.264, 2.045, 11.038], [2.662, 7.193, 12.107], [4.641, 7.808, 10.016], [3.187, 5.644, 11.854], [6.418, 1.678, 15.249], [2.945, 9.251, 15.566], [2.316, 8.067, 10.77], [0.431, 5.962, 13.499], [9.838, 4.957, 11.045], [1.808, 2.898, 5.822], [3.081, 8.616, 6.681], [2.651, 8.13, 19.475], [2.761, 9.223, 23.587], [10.133, 2.752, 18.838], [6.262, 9.221, 23.583], [6.012, 4.028, 16.218], [0.951, 6.934, 19.236], [7.754, 5.845, 17.887], [4.512, 2.824, 23.149], [9.834, 0.438, 19.903], [4.387, 1.528, 19.494], [10.166, 9.135, 15.537], [6.261, 9.484, 16.149], [4.514, 4.293, 21.758], [8.014, 4.292, 21.767], [4.726, 2.429, 16.372], [2.77, 6.78, 23.532], [9.975, 6.549, 17.402], [1.011, 4.296, 21.771], [8.011, 2.819, 23.154], [4.603, 8.547, 17.962], [6.26, 0.605, 19.799], [9.761, 6.779, 23.539], [4.458, 7.177, 19.501], [1.086, 1.522, 19.455], [1.34, 8.101, 17.436], [4.267, 5.609, 18.088], [2.696, 5.606, 19.951], [2.765, 3.972, 23.579], [8.016, 1.567, 21.568], [6.396, 9.614, 18.113], [4.52, 6.821, 21.573], [1.004, 1.57, 21.573], [7.987, 8.491, 17.923], [6.264, 5.41, 22.055], [1.009, 9.542, 21.773], [8.015, 6.82, 21.576], [1.265, 0.389, 17.812], [4.51, 9.541, 21.766], [9.76, 3.971, 23.587], [8.246, 1.695, 19.404], [9.447, 4.59, 18.072], [4.513, 8.072, 23.16], [10.766, 7.278, 15.837], [1.011, 8.075, 23.167], [9.762, 5.412, 22.063], [6.291, 8.224, 19.736], [6.263, 1.528, 23.519], [8.012, 8.072, 23.163], [4.511, 1.566, 21.567], [7.751, 3.492, 18.739], [8.014, 9.539, 21.769], [6.263, 6.777, 23.533], [8.084, 7.17, 19.437], [1.01, 2.824, 23.157], [3.068, 3.528, 16.929], [6.263, 0.155, 22.05], [1.014, 6.822, 21.581], [9.76, 9.223, 23.591], [2.76, 0.159, 22.056], [6.259, 3.969, 23.58], [6.166, 4.705, 18.164], [9.935, 8.191, 19.56], [3.64, 2.177, 14.76], [9.714, 5.618, 19.89], [2.76, 1.532, 23.524], [9.76, 0.159, 22.057], [2.843, 9.465, 17.624], [2.765, 5.412, 22.057], [2.808, 0.326, 19.917], [9.758, 1.528, 23.53], [2.702, 2.896, 19.439], [6.167, 5.675, 19.96], [7.63, 3.555, 14.887], [6.115, 9.235, 11.74], [0.948, 1.958, 14.46], [5.179, 2.97, 18.442], [9.487, 3.845, 16.159], [9.244, 9.004, 12.035], [4.333, 0.7, 17.579], [1.355, 5.561, 14.82], [1.176, 3.619, 15.807], [10.288, 10.205, 13.478], [9.643, 6.514, 14.272], [4.842, 10.249, 13.913], [1.203, 4.965, 17.973], [2.848, 4.458, 18.498], [2.343, -0.006, 13.269], [7.751, 2.458, 11.695], [6.329, 10.48, 14.79], [7.74, 10.111, 13.818], [8.022, 0.588, 17.833], [2.44, 1.784, 13.571], [7.622, 8.83, 12.534], [9.816, 9.641, 17.785]]}, "run_times": ["melt and quench of 2 cells with the learned potential PET-MAD, 64 runs (166 atoms): 2,985 to 5,822 s each on 4 vCPUs (AMD EPYC, Intel Xeon).", "r²SCAN relaxation, 128 runs (166 atoms): 103 to 894 s each on 16 vCPUs (AMD EPYC, Intel Xeon).", "HSE06 single point, 4 runs (166 atoms): 470 to 863 s each on 16 vCPUs (AMD EPYC, Intel Xeon)."]}